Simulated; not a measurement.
{"formula": "Cd3ZnCl8", "space_group": "R-3m", "property": "effective masses", "method": {"name": "r²SCAN+rVV10 without spin–orbit coupling or phonons, as the bare bands' conductivity masses, averaged over each edge's carriers at 300 K", "program": "The DFT code and BoltzTraP2 26.3.1", "known_error": "In our tests against HSE06 with spin–orbit coupling, r²SCAN's mean masses were 8% off for the electrons of 12 semiconductors and 13% off for the holes of nine, which were mostly too light."}, "notes": ["A carrier's mass is the harmonic mean over directions.", "The distance to the next band is the least at one k-point, among the states within 0.1 eV of the edge.", "Spin–orbit coupling splits a degenerate valence top, and can make the holes' density-of-states mass lighter.", "The remaining notes are on the crystal's structure and ground state.", "The gap of a halide in r²SCAN+rVV10 is typically 25 to 35% too narrow, by our tests."], "structure": {"cell": {"a": 7.523, "c": 17.482}, "sites": [["Cd", "9d", 0.5, 0, 0.5], ["Zn", "3b", 0, 0, 0.5], ["Cl", "6c", 0, 0, 0.2495], ["Cl", "18h", 0.1576, 0.8424, 0.5803]], "relaxed_in": "r²SCAN+rVV10", "starting_structure": "a calculated one from the Alexandria database"}, "values": {"electron_mass_mₑ": 0.39, "electron_masses_by_direction_mₑ": {"in the ab plane": 0.37, "along c": 0.43}, "electron_density_of_states_mass_mₑ": 0.38, "effective_density_of_conduction_states_at_300_K_per_cm3": 5.9e+18, "conduction_bottom_at": "Γ", "distance_to_the_next_conduction_band_eV": 0.7, "hole_mass_mₑ": 2.2, "hole_masses_by_direction_mₑ": {"in the ab plane": 3.0, "along c": 1.5}, "hole_density_of_states_mass_mₑ": 10, "effective_density_of_valence_states_at_300_K_per_cm3": 7.9e+20, "valence_top_at": "Γ", "distance_to_the_next_valence_band_eV": 0.0}, "ground_state": {"method": "r²SCAN+rVV10", "program": "dft", "energy_above_hull_meV_per_atom": 13, "magnetic_order": "none"}, "notes_on_the_results": {"notes": ["Two bands meet at the valence top, to within 5 meV."]}, "run_times": {"this_property": ["r²SCAN+rVV10 single point with band energies (12 atoms, 50 k-points, bands at 32 k-points): 15 s on 4 vCPUs (Intel Xeon).", "r²SCAN+rVV10 single point with band energies, 5 runs (12 atoms, 50 k-points): from 12 s (bands at 189 k-points) to 26 s (bands at 320 k-points) on 16 vCPUs (Intel Xeon), summing to 1.8 min.", "BoltzTraP2, band interpolation and Boltzmann transport (12 atoms, 10 bands, 604 irreducible k-points): 18 s on 4 vCPUs (AMD EPYC).", "Together these used 30 vCPU-minutes."]}}